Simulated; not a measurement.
{"formula": "Ru2Pt", "space_group": "I4/mmm", "property": "optical response and colour of a metal", "method": {"name": "r²SCAN", "program": "dft", "known_error": "In our tests on 21 metals, its reflectance near 633 nm missed the measured one by 4 percentage points in the median, but by 19 to 28 in copper, TiN and AuAl₂, and in an earlier test by 38 in VN."}, "notes": ["The spectrum is that of independent particles, without local fields or spin–orbit coupling. The free electrons' damping isn't calculated, but taken as 0.1 eV. The transitions between bands are smeared by 0.1 eV, and their lifetimes, which would smooth peaks and dips, are left out.", "A reflectance is a flat surface's at normal incidence, and the colour is that of its mirror reflection in daylight. They and ε are means over polarisations. The film is free-standing and has that mean ε, and the sunlight is AM1.5G. The sphere is far smaller than the wavelength, and a value for a range is a mean over photon energy. The dip is the lowest clear local minimum from 390 to 750 nm, and its place is only rough.", "The lowest plasmon is taken as the first energy at which ε₁ rises through zero with an ε₂ under 2, or under 5 if that zero is sharp."], "values": {"unscreened_plasma_energy_of_free_electrons_eV": 7.78, "least_unscreened_plasma_energy_over_polarisations_eV": 5.86, "polarisation_of_plasmon_and_onset": "across c", "lowest_plasmon_eV": null, "interband_onset_eV": null, "reflectance_percent": {"450 nm": 73, "550 nm": 78, "633 nm": 79, "650 nm": 79}, "permittivity_at_633_nm": {"ε1": -34, "ε2": 47}, "dip_in_reflectance": {"wavelength_nm": 430, "reflectance_percent": 72}, "interband_ε2": {"0.5 eV": 105, "0.75 eV": 97, "1 eV": 112, "1.25 eV": 79, "1.5 eV": 66, "2 eV": 44, "3 eV": 24, "5 eV": 6.2}, "plasmonic_quality_−ε1/ε2_at_633_nm": 0.73, "colour_CIELAB": {"L*": 91, "a*": 0, "b*": 4, "C*": 4}, "sunlight_absorbed_by_an_opaque_piece_percent": 21, "daylight_through_a_10_nm_film_percent": 8, "width_of_hyperbolic_range_eV": 0.0, "absorption_of_a_small_sphere_in_water_um2_per_um3": {"400 to 700 nm": 6.3, "700 to 1350 nm": 1.6}, "mean_interband_ε2_from_800_to_2500_nm": 91}, "structure": {"cell": {"a": 2.703, "c": 11.586}, "sites": [["Ru", "4e", 0, 0, 0.3248], ["Pt", "2a", 0, 0, 0]], "relaxed_in": "r²SCAN", "starting_structure": "a calculated one from the Alexandria database"}, "ground_state": {"method": "r²SCAN", "program": "dft", "energy_above_hull_meV_per_atom": 9, "magnetic_order": "none"}, "notes_on_the_results": {"notes": ["The free electrons' plasma energy is 7.78 eV (8.6 across c and 5.9 along c). The plasmon is given for light polarised across c, where the crystal conducts best. That polarisation's ε₁ first rises through zero at 10.40 eV, but with an ε₂ of 2.5 that is too damped to count as a plasmon. With such a loss a zero counts only if its width is under a fifth of its energy, and this one's width is more than that energy. That polarisation has no plasmon up to 24 eV.", "Up to 8 eV, the mean ε₂ of the transitions between bands has a local peak of 117 at 0.9 eV. For light polarised across c, the ε₂ of the transitions between bands is already over 1 at 0.3 eV, the lowest energy that is looked at, so no onset is given.", "The absorption of a small sphere of it in water has no strong, clear peak between 0.5 and 5 eV, but rises to 45 μm² per μm³ by 5 eV. The sphere's plasmon needs ε₁ near −3.5 and a small ε₂.", "From 0.62 eV to 1.00 eV, ε₁ is negative for one polarisation and positive for another. But to count as hyperbolic it has to be larger in size than ε₂ in both, and no such range is 0.05 eV wide. Within that stretch it comes nearest at 0.80 eV, where ε is −62 + 112i across c and 38 + 121i along c."]}, "run_times": {"this_property": ["r²SCAN single point with independent-particle optics (3 atoms, 1,600 k-points, 56 bands, k·p interpolation between the k-points): 43 s on 4 vCPUs (AMD EPYC)."]}}